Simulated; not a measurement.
{"formula": "TiPdCu", "space_group": "Pnma", "property": "electric field gradients and quadrupole couplings", "method": {"name": "r²SCAN", "program": "our DFT code", "known_error": "In our tests on 74 crystals, 83 quadrupole couplings of various elements lay typically 10% from the measured ones, and within 25% four times in five, though small ones can be far off."}, "notes": ["The gradients are for atoms at rest. Vzz is the tensor's principal value of largest size. A coupling is the size of eQVzz/h, for the isotope's tabulated quadrupole moment Q (Stone, IAEA, INDC(NDS)-0833, 2021).", "The gradient at Pd is what is left of large parts that cancel. In our repeats of gradients over 0.3 × 10²¹ V/m² that passed our other checks, our DFT code's and VASP's sizes differed by over a quarter at 3 of 36 sites of Pd and 12 of 55 of Pt."], "caution": "Some of these results are doubtful; see the notes after them.", "structure": {"cell": {"a": 6.447, "b": 3.249, "c": 8.135}, "sites": [["Ti", "4c", 0.1235, 0.25, 0.2419], ["Pd", "4c", 0.1455, 0.25, 0.9113], ["Cu", "4c", 0.1073, 0.25, 0.5813]], "relaxed_in": "r²SCAN", "starting_structure": "a guess, made by putting other elements into another crystal's structure, and relaxing or resizing it with learned potentials"}, "values": {"sites": {"Ti": {"Vzz_1e21_V_per_m2": 1.34, "asymmetry": 0.94, "isotope": "49Ti", "quadrupole_coupling_size_MHz": 8.02, "highest_NQR_line_MHz": 1.56}, "Pd": {"Vzz_1e21_V_per_m2": -6.0, "asymmetry": 0.33, "isotope": "105Pd", "quadrupole_coupling_size_MHz": 95.7, "highest_NQR_line_MHz": 28.1}, "Cu": {"Vzz_1e21_V_per_m2": -1.19, "asymmetry": 0.03, "Vzz_axis": "towards a neighbouring Pd", "isotope": "63Cu", "quadrupole_coupling_size_MHz": 6.31, "highest_NQR_line_MHz": 3.15}}}, "ground_state": {"method": "r²SCAN", "program": "our DFT code", "energy_above_hull_meV_per_atom": 0, "magnetic_order": "none"}, "notes_on_the_results": {"notes": ["Among the atoms of Cu, Vzz lies along 2 different directions.", "By Löwdin's projections, Cu's d orbitals hold 9.69 electrons, and dxy + dx²−y² − (dxz + dyz)/2 − dz² is +0.02, with z along the axis of Vzz. These counts move charge from anions to cations, so they compare only between sites with like neighbours, and to about 0.03 electron. A positive imbalance makes Vzz more positive, but uneven p orbitals, which aren't counted, often outweigh it.", "At Ti and Pd, a coarser mesh of k-points may change the gradient by up to a quarter, or by 0.04 × 10²¹ V/m² where it is small.", "Where the asymmetry is near 1, Vzz's sign and axis say little.", "The remaining notes are on the crystal's structure and ground state.", "Learned potentials relaxed some other structures of this formula and put them higher, and DFT didn't calculate them, so one may still be lower."]}, "run_times": {"this_property": ["Our DFT code, r²SCAN single point with electric field gradients (12 atoms, 1,080 k-points): 18 s on 16 vCPUs (AMD EPYC).", "Our DFT code, r²SCAN single point with electric field gradients (12 atoms, 520 k-points): 34 s on 4 vCPUs (AMD EPYC).", "Our DFT code, r²SCAN single point (12 atoms, 520 k-points): 66 s on 4 vCPUs (Intel Xeon).", "Together these used 11 vCPU-minutes."]}}